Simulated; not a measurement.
{"material": "amorphous SiO₂/largely crystalline HfO₂ with an oxide layer of 50% Dy and 50% Ra, at 3.6×10¹⁴ cations/cm²", "family": "thinner and thicker dipole layers between amorphous silica and largely crystalline hafnia", "design": {"dopant": "Ra", "codopant": "Dy", "share": 50, "cations": 4}, "added_cations_1e14_per_cm2": {"Dy": 1.81, "Ra": 1.81}, "method": "Learned potentials made this structure. NEP89 quenched the two films, and PET-MAD relaxed them, and then, with every mass set to 25 u, melted the middle of the stack at 5000 K, held it at 3200 K for 4.5 ps, cooled it to 1400 K in 9 ps and then to 100 K, and relaxed it. r²SCAN in our DFT code at 500 eV (PAW, Γ point, dipole correction) then relaxed it for up to 12 steps, towards 0.12 eV/Å. Atoms tagged 0 stayed where the potentials put them, and those tagged 2 moved as one body. The undoped stacks' and crystalline oxides' values were calculated beforehand in our DFT code, with the same PAW files. A threshold shift is the vacuum step of a blank, which is the same stack with a layer of HfO₂, less this stack's. The learned potential is poor for open 4f shells, so it melted Y in place of Dy, and only the DFT relaxation tells the two apart. There Dy is trivalent, with its 4f electrons held in the core, so their levels are left out of the gap. The blank's layer has as many cations as this one. What HSE06 adds to the blank is taken from a blank with eight. No cell was tested for whether bonds still join the silica to the hafnia.", "check_against_measurements": "At this dose the method failed its check. With La, Al and Y, mean shifts from the blank were 0.165 V off, where predicting no shift gives 0.166, though the three came out in the measured order. From the stack with no layer, which wasn't the check's zero, they were 0.05 V off. The measured values were interpolated or scaled from other doses, and the other elements and quantities are unchecked at this one. Measured with Dy alone, in other stacks: about −0.25 V from a 1 nm cap, of which an unknown share reached the interface (Van Elshocht et al., Journal of Vacuum Science and Technology B 27, 209, 2009). No measured shift was compared for Ra.", "limits": "There is no silicon channel, gate metal or fixed charge, and the layer was put at the interface by hand. The potentials have no explicit long-range electrostatics. PET-MAD's energies favour large dipoles more than r²SCAN's do, so it probably exaggerates differences between layers. The slab's free faces can set its gap. The melt's height is fixed by an assumed volume for each oxide, which the added thickness mostly repeats.", "note": "This is one small glass. Its step scatters from glass to glass by 0.6 to 1.2 V, depending on the layer, so only the mean of many is a prediction. A state's shares are as our DFT code divides it among the atoms, and another division would give other shares.", "caution": "Some of these results are doubtful; see the notes after them.", "zero_of_the_shifts": "The blank only adds HfO₂ to HfO₂, which should shift nothing, yet its vacuum step lies 0.21 ± 0.05 V from that of the stack with no layer, for an unknown cause. So the zero of these shifts is unsure by about that much, and those from the blank were mostly more negative than the measured ones.", "threshold_shift_of_all_cells_V": {"mean": -0.518, "standard_error": 0.079, "cells": 128, "mean_from_the_stack_with_no_layer": -0.305}, "r2SCAN": {"vacuum_step_hafnia_less_silica_eV": -1.992, "slab_gap_eV": 4.147, "highest_filled_state_shares": {"O": 0.94, "Si": 0.01, "Hf": 0.04, "Ra": 0.0, "Dy": 0.02}, "lowest_empty_state_shares": {"O": 0.39, "Si": 0.0, "Hf": 0.6, "Ra": 0.0, "Dy": 0.0}, "threshold_shift_V": 0.072, "largest_force_left_eV_per_angstrom": 0.094, "dopants": {"Dy": {"effective_coordination_number": 4.34, "oxygen_bond_angstrom": 2.192, "share_of_its_oxygens_on_Si": 0.6, "share_of_its_oxygens_on_Hf": 0.8}, "Ra": {"effective_coordination_number": 6.63, "oxygen_bond_angstrom": 2.782, "share_of_its_oxygens_on_Si": 0.0, "share_of_its_oxygens_on_Hf": 1.0}}, "Si_O_Si_bridges": 44, "oxygens_on_one_Si": 8, "O_O_bonds": 0}, "structure_from_the_learned_potentials": {"cell_angstrom": [10.5, 10.5, 28.0], "elements": "O O O O O O O O Si O Si O O O Si O Si O O Si O Si O O Si Si Si O O O Si O O O Si O Si O O O Si O O O O O O O O Si Si Si Si O Si O O O O Si O O Si O Si O Si O O O Si Si Hf O O Hf Hf O O O O Hf O O O O O Hf O Hf O O O O Hf O O Hf O Hf O Hf O O O O O O Hf O O O O Hf Hf Hf O Hf O O Hf O O O Hf O Hf O O O Hf Hf O O Hf O Hf O O O Hf O Hf O O O O O Ra O Ra Dy Dy", "tags": "001010101101101100101000000111100101010101101000101000101111001110101011212122221212212111121121211212122211222212112122112122122122112111121211111111111", "positions_angstrom": [[5.346, 7.885, 5.499], [6.791, 5.822, 5.9], [4.124, 8.2, 9.946], [0.037, 2.566, 6.715], [6.72, 3.761, 12.133], [3.437, 4.273, 8.134], [8.498, 5.65, 12.001], [1.665, 0.792, 5.747], [4.166, 5.771, 12.329], [9.894, 9.879, 12.768], [1.586, 2.216, 6.509], [7.207, 5.004, 9.852], [8.314, 1.382, 12.251], [2.336, 8.826, 7.246], [7.289, 10.203, 9.385], [1.896, 3.138, 10.226], [7.77, 0.373, 6.348], [4.191, 5.452, 5.876], [4.936, 1.779, 12.129], [1.474, 7.513, 7.722], [6.164, 0.6, 10.139], [8.383, 5.905, 6.169], [7.542, 0.557, 7.944], [5.347, 9.317, 7.696], [9.937, 8.491, 5.959], [5.214, 8.133, 8.81], [2.143, 9.734, 5.884], [0.074, 3.874, 12.076], [5.914, 2.705, 14.37], [5.704, 6.126, 11.817], [9.38, 0.43, 11.556], [5.153, 6.782, 7.895], [8.458, 3.424, 8.035], [1.875, 2.297, 12.904], [2.932, 2.97, 8.949], [3.552, 0.168, 10.595], [5.375, 6.476, 6.298], [3.501, 6.576, 13.614], [8.534, 5.994, 7.794], [3.084, 5.988, 11.14], [9.028, 3.075, 6.537], [1.678, 10.282, 14.162], [9.833, 4.902, 9.824], [8.937, 9.77, 6.049], [0.505, 6.451, 11.592], [9.098, 7.178, 5.423], [3.725, 9.862, 5.444], [1.899, 6.135, 6.942], [8.69, 10.202, 10.257], [8.52, 4.809, 8.905], [5.435, 3.118, 12.871], [2.922, 4.879, 6.703], [5.168, 9.394, 6.067], [10.449, 7.977, 7.414], [3.636, 9.166, 11.175], [0.84, 8.941, 5.18], [6.713, 8.628, 9.445], [0.182, 1.323, 11.098], [2.18, 8.476, 11.535], [1.044, 2.632, 11.544], [6.382, 10.398, 5.634], [2.355, 1.893, 7.896], [1.84, 7.012, 10.87], [4.32, 2.424, 9.601], [0.106, 9.79, 14.24], [8.192, 1.866, 5.84], [4.778, 1.248, 10.6], [2.261, 3.598, 5.912], [1.602, 7.195, 9.29], [8.988, 4.465, 5.685], [9.967, 5.226, 11.41], [7.014, 5.195, 11.454], [3.918, 2.426, 22.394], [6.825, 0.038, 15.085], [2.629, 4.179, 22.764], [5.493, 7.306, 17.492], [1.253, 4.178, 21.295], [0.131, 9.428, 20.998], [7.91, 5.921, 20.804], [7.905, 9.423, 20.803], [1.366, 1.812, 16.397], [3.915, 9.426, 22.395], [0.102, 8.31, 14.972], [5.384, 5.927, 20.997], [5.069, 7.676, 22.816], [6.917, 5.806, 17.081], [2.657, 9.426, 20.812], [6.637, 4.053, 15.867], [4.122, 0.131, 17.971], [3.643, 5.596, 15.454], [6.384, 9.194, 17.29], [7.875, 7.675, 22.756], [8.926, 3.855, 18.124], [5.484, 5.287, 14.941], [1.252, 7.679, 21.296], [4.345, 7.707, 15.927], [2.624, 0.676, 22.766], [2.789, 9.43, 18.703], [4.033, 7.739, 18.811], [3.921, 5.926, 22.392], [6.671, 0.642, 19.196], [6.504, 4.178, 21.29], [6.635, 4.172, 19.234], [10.316, 7.679, 22.82], [5.071, 4.177, 22.817], [2.627, 7.679, 22.768], [2.931, 3.698, 15.373], [1.641, 4.392, 19.061], [9.164, 9.426, 22.387], [2.661, 5.93, 20.811], [0.133, 2.429, 20.998], [5.38, 9.429, 21.0], [4.215, 5.449, 17.511], [9.165, 2.428, 22.388], [0.229, 0.423, 17.35], [2.482, 1.757, 14.705], [5.067, 0.678, 22.819], [5.584, 0.439, 16.445], [7.874, 0.679, 22.752], [10.314, 0.677, 22.816], [0.37, 7.771, 16.907], [8.35, 3.577, 15.136], [7.876, 4.18, 22.765], [1.39, 7.685, 19.046], [6.497, 0.678, 21.287], [7.907, 2.435, 20.804], [7.83, 9.524, 18.658], [0.136, 5.929, 21.003], [10.318, 4.176, 22.818], [1.384, 0.516, 19.081], [1.25, 0.678, 21.294], [9.165, 5.925, 22.39], [8.978, 1.019, 18.132], [1.856, 6.321, 16.649], [6.499, 7.678, 21.286], [7.045, 7.587, 19.102], [2.599, 6.074, 18.657], [9.884, 0.362, 15.278], [1.646, 9.402, 17.011], [2.659, 2.424, 20.813], [8.126, 5.656, 18.673], [5.381, 2.429, 20.999], [7.648, 2.438, 18.716], [9.638, 6.38, 17.604], [9.582, 9.124, 17.753], [4.002, 0.535, 15.188], [4.508, 9.124, 12.501], [6.284, 2.35, 17.073], [3.558, 2.671, 18.401], [4.213, 4.197, 12.757], [0.115, 4.232, 16.121], [8.066, 1.495, 14.284], [3.453, 8.888, 14.274]]}, "structure_after_r2SCAN": {"cell_angstrom": [10.5, 10.5, 28.0], "elements": "O O O O O O O O Si O Si O O O Si O Si O O Si O Si O O Si Si Si O O O Si O O O Si O Si O O O Si O O O O O O O O Si Si Si Si O Si O O O O Si O O Si O Si O Si O O O Si Si Hf O O Hf Hf O O O O Hf O O O O O Hf O Hf O O O O Hf O O Hf O Hf O Hf O O O O O O Hf O O O O Hf Hf Hf O Hf O O Hf O O O Hf O Hf O O O Hf Hf O O Hf O Hf O O O Hf O Hf O O O O O Ra O Ra Dy Dy", "tags": "001010101101101100101000000111100101010101101000101000101111001110101011212122221212212111121121211212122211222212112122112122122122112111121211111111111", "positions_angstrom": [[5.346, 7.885, 5.499], [6.791, 5.822, 5.9], [4.103, 8.194, 9.92], [0.037, 2.566, 6.715], [6.717, 3.718, 12.056], [3.437, 4.273, 8.134], [8.487, 5.627, 11.986], [1.665, 0.792, 5.747], [4.158, 5.709, 12.214], [9.909, 9.864, 12.598], [1.586, 2.216, 6.509], [7.201, 4.998, 9.826], [8.354, 1.409, 12.08], [2.336, 8.826, 7.246], [7.272, 10.172, 9.349], [1.882, 3.189, 10.184], [7.77, 0.373, 6.348], [4.191, 5.452, 5.876], [4.911, 1.719, 12.086], [1.474, 7.513, 7.722], [6.131, 0.542, 10.106], [8.383, 5.905, 6.169], [7.542, 0.557, 7.944], [5.347, 9.317, 7.696], [9.937, 8.491, 5.959], [5.214, 8.133, 8.81], [2.143, 9.734, 5.884], [0.026, 3.821, 12.02], [5.914, 2.628, 14.269], [5.693, 6.096, 11.754], [9.403, 0.426, 11.409], [5.153, 6.782, 7.895], [8.458, 3.424, 8.035], [1.876, 2.281, 12.787], [2.932, 2.97, 8.949], [3.504, 0.142, 10.557], [5.375, 6.476, 6.298], [3.469, 6.497, 13.491], [8.534, 5.994, 7.794], [3.078, 5.941, 11.03], [9.028, 3.075, 6.537], [1.703, 10.284, 13.957], [9.84, 4.929, 9.805], [8.937, 9.77, 6.049], [0.52, 6.401, 11.622], [9.098, 7.178, 5.423], [3.725, 9.862, 5.444], [1.899, 6.135, 6.942], [8.699, 10.161, 10.157], [8.52, 4.809, 8.905], [5.436, 3.069, 12.782], [2.922, 4.879, 6.703], [5.168, 9.394, 6.067], [10.449, 7.977, 7.414], [3.617, 9.146, 11.151], [0.84, 8.941, 5.18], [6.712, 8.596, 9.435], [0.206, 1.311, 10.948], [2.184, 8.422, 11.548], [1.023, 2.622, 11.456], [6.382, 10.398, 5.634], [2.355, 1.893, 7.896], [1.828, 6.974, 10.853], [4.312, 2.406, 9.592], [0.151, 9.759, 14.045], [8.192, 1.866, 5.84], [4.748, 1.199, 10.557], [2.261, 3.598, 5.912], [1.555, 7.207, 9.292], [8.988, 4.465, 5.685], [9.955, 5.205, 11.395], [7.01, 5.172, 11.422], [4.031, 2.351, 22.152], [6.929, -0.024, 14.872], [2.742, 4.104, 22.522], [5.586, 7.253, 17.281], [1.366, 4.103, 21.052], [0.244, 9.354, 20.756], [8.023, 5.846, 20.562], [8.018, 9.348, 20.561], [1.451, 1.72, 16.175], [4.028, 9.351, 22.153], [0.219, 8.266, 14.74], [5.497, 5.852, 20.755], [5.182, 7.601, 22.574], [6.995, 5.754, 16.872], [2.77, 9.352, 20.57], [6.704, 3.995, 15.703], [4.246, 0.026, 17.772], [3.723, 5.496, 15.29], [6.503, 9.116, 17.052], [7.988, 7.6, 22.514], [8.988, 3.784, 17.874], [5.557, 5.222, 14.739], [1.365, 7.604, 21.054], [4.421, 7.637, 15.746], [2.737, 0.602, 22.524], [2.889, 9.357, 18.459], [4.118, 7.664, 18.6], [4.034, 5.851, 22.15], [6.782, 0.554, 18.97], [6.617, 4.103, 21.047], [6.725, 4.094, 19.0], [10.428, 7.604, 22.578], [5.184, 4.102, 22.575], [2.74, 7.604, 22.526], [3.069, 3.587, 15.239], [1.715, 4.34, 18.838], [9.276, 9.351, 22.145], [2.774, 5.855, 20.569], [0.246, 2.354, 20.756], [5.492, 9.354, 20.757], [4.309, 5.363, 17.32], [9.278, 2.352, 22.146], [0.329, 0.352, 17.136], [2.59, 1.676, 14.521], [5.18, 0.603, 22.577], [5.672, 0.353, 16.21], [7.986, 0.604, 22.51], [10.427, 0.602, 22.574], [0.459, 7.698, 16.678], [8.388, 3.534, 14.948], [7.989, 4.105, 22.523], [1.471, 7.614, 18.81], [6.61, 0.603, 21.045], [8.02, 2.36, 20.562], [7.935, 9.456, 18.415], [0.249, 5.854, 20.761], [10.431, 4.101, 22.576], [1.493, 0.435, 18.849], [1.363, 0.603, 21.052], [9.278, 5.85, 22.148], [9.068, 0.934, 17.909], [1.957, 6.268, 16.42], [6.612, 7.603, 21.044], [7.141, 7.523, 18.884], [2.685, 6.003, 18.423], [9.921, 0.295, 15.101], [1.76, 9.328, 16.757], [2.772, 2.349, 20.57], [8.223, 5.581, 18.428], [5.494, 2.354, 20.757], [7.733, 2.36, 18.478], [9.714, 6.313, 17.346], [9.698, 9.056, 17.528], [4.056, 0.393, 15.012], [4.499, 9.108, 12.465], [6.362, 2.254, 16.871], [3.606, 2.582, 18.116], [4.203, 4.135, 12.63], [0.218, 4.155, 15.906], [8.15, 1.468, 14.12], [3.36, 8.773, 14.176]]}, "notes_on_the_results": {"known_limit": "Where our DFT code holds a lanthanide's 4f shell in the core, it uses pslibrary's PAW files with an added f projector. That projector was set by agreement with VASP, so a repeat in VASP isn't wholly independent. "}, "run_times": ["melt and quench of 2 cells with the learned potential PET-MAD, 64 runs (153 atoms): 2,595 to 5,361 s each on 4 vCPUs (AMD EPYC, Intel Xeon).", "r²SCAN relaxation in our DFT code, 128 runs (153 atoms): 208 to 2,687 s each on 16 vCPUs (AMD EPYC, Intel Xeon).", "HSE06 single point in our DFT code, 4 runs (153 atoms): 413 to 945 s each on 16 vCPUs (AMD EPYC, Intel Xeon)."]}